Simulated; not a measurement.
{"formula": "Ba3InIr2O9", "space_group": "P6_3/mmc", "property": "orbital make-up of the electronic states", "method": {"name": "r²SCAN, with Löwdin's projections of the states", "program": "our DFT code", "known_error": "In our tests on 61 crystals, our DFT code and VASP agreed within 0.05 eV on a centre and 1 point on a share nine times in ten, but another choice of orbitals often changes a share by 10 to 60% of itself, and typically moves a centre by 0.1 eV, or by 0.3 for an early metal's d and 0.7 for a metal's p."}, "notes": ["Our DFT code projects the states on free atoms' orbitals, made orthogonal by Löwdin's method, and our own script averages over energy, so counts and shares are approximate.", "A shell's centre is the mean energy of the middle 80% of its filled states, over all its element's atoms, and its marks are the means around their 10% and 90% points. Its count includes its share of the bonds, so a formally empty shell has one too.", "What a shell has below the lowest energy that is counted, as in the 2s bands of N, O and F, is left out, so its count can be short.", "Energies are from the Fermi level, and states are counted down to −12 eV, or −17 for Ba 5p and In 5s. A shell may have gaps between its marks, so its centre is a mean and needn't be a level. Weight in a distant band can pull a mark far out, and the centre too.", "Densities of states are of both spins, and are converged to about 5%, except beside narrow peaks and in dips. Those at the Fermi level are averaged over about 0.1 eV, so beside a steep edge they take in its tail.", "The rest of the states lies in shells that aren't named, such as most elements' outer s, or in no orbital, as between the atoms. Most metals' empty p shells aren't projected on, so their neighbours' counts and shares take in part of that weight.", "The empty d shell of Ba is projected on for the shares, and not for the counts.", "The d shell of Ba is wide enough to take in part of the neighbours' states, so its weight at the Fermi level can be too high.", "These states are calculated without spin–orbit coupling, which would split Ba 5p, In 5p and Ir 5d.", "The remaining notes are on the crystal's structure and ground state.", "Without a U, r²SCAN can turn an insulating oxide or halide with moments into a metal.", "r²SCAN can give a metal moments that are too large, or that the real one lacks, and can choose the wrong order."], "caution": "The crystal's structure or ground state is in some doubt; see the notes after the results.", "structure": {"cell": {"a": 5.827, "c": 14.366}, "sites": [["Ba", "2b", 0, 0, 0.25], ["Ba", "4f", "1/3", "2/3", 0.0876], ["In", "2a", 0, 0, 0], ["Ir", "4f", "1/3", "2/3", 0.6637], ["O", "6h", 0.5088, 0.0176, 0.25], ["O", "12k", 0.1736, 0.3472, 0.5845]], "relaxed_in": "r²SCAN", "starting_structure": "a calculated one from the Materials Project"}, "values": {"filled_shells": {"Ba 5p": {"electrons_per_atom": 5.9, "centre_eV": -11.88, "lower_mark_eV": -12.2, "upper_mark_eV": -10.9}, "In 5s": {"electrons_per_atom": 0.4, "centre_eV": -7.34, "lower_mark_eV": -7.9, "upper_mark_eV": -4.7}, "In 5p": {"electrons_per_atom": 0.7, "centre_eV": -5.09, "lower_mark_eV": -7.9, "upper_mark_eV": -2.0}, "Ir 5d": {"electrons_per_atom": 6.5, "centre_eV": -4.24, "lower_mark_eV": -7.2, "upper_mark_eV": -0.3}, "O 2p": {"electrons_per_atom": 5.0, "centre_eV": -3.55, "lower_mark_eV": -6.6, "upper_mark_eV": -1.4}}, "states_at_the_fermi_level_per_eV_per_atom": 0.26, "mean_states_per_eV_per_atom_in_ranges_from_the_fermi_level": {"−1.5 to 0 eV": 0.39, "−0.3 to 0 eV": 0.54, "0 to 0.3 eV": 0.22, "0 to 1.5 eV": 0.13}, "shares_at_the_fermi_level_percent": {"O 2p": 47, "Ir 5d": 47, "Ba 5d": 3, "the rest": 2}, "states_at_the_fermi_level_per_eV_per_atom_of_its_element": {"Ba 5d": 0.042, "In 5s": 0.0, "In 5p": 0.012, "Ir 5d": 0.9, "O 2p": 0.2}}, "ground_state": {"method": "r²SCAN", "program": "our DFT code", "energy_above_hull_meV_per_atom": 0, "magnetic_order": "antiferromagnetic", "kind_of_order_is_decided_in_this_method": false}, "notes_on_the_results": {"notes": ["Within 1.5 eV of the Fermi level the density of states, per eV and atom and averaged over about 0.1 eV, is highest (0.73) at −0.45 eV. It stays above half of that from −0.78 to −0.03 eV. Within 1.5 eV of the Fermi level it is lowest (0.000) at +1.30 eV.", "The remaining notes are on the crystal's structure and ground state.", "The magnetic order is undecided, since the lowest states are too close to rank with confidence."]}, "run_times": {"this_property": ["Our DFT code, r²SCAN single point with density of states, 2 runs (30 atoms, 147 k-points, 845-point k-mesh for the density of states, spin-polarised): 95 s each on 16 vCPUs (AMD EPYC).", "Of these, the runs added for the analysis of the shells (methods run: r²SCAN) used 25 vCPU-minutes.", "Of these, the runs added for the analysis of the Fermi level (methods run: r²SCAN) used 25 vCPU-minutes.", "A calculation may also rest on runs that weren't added for it."]}}